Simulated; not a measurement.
{"formula": "Cs2Li4BiSb", "space_group": "Pmm2", "property": "orbital make-up of the electronic states", "method": {"name": "r²SCAN+rVV10, with Löwdin's projections of the states", "program": "our DFT code", "known_error": "In our tests on 61 crystals, our DFT code and VASP agreed within 0.05 eV on a centre and 1 point on a share nine times in ten, but another choice of orbitals often changes a share by 10 to 60% of itself, and typically moves a centre by 0.1 eV, or by 0.3 for an early metal's d and 0.7 for a metal's p."}, "notes": ["Our DFT code projects the states on free atoms' orbitals, made orthogonal by Löwdin's method, and our own script averages over energy, so counts and shares are approximate.", "A shell's centre is the mean energy of the middle 80% of its filled states, over all its element's atoms, and its marks are the means around their 10% and 90% points. Its count includes its share of the bonds, so a formally empty shell has one too.", "Energies are from the valence-band top, and states are counted down to −17 eV. A shell may have gaps between its marks, so its centre is a mean and needn't be a level. Weight in a distant band can pull a mark far out, and the centre too.", "The shares of the highest filled and the lowest empty state are means over any states that are degenerate with them. Those within 0.3 eV can differ, since a flatter band nearby can outweigh that state.", "The empty d shell of Cs isn't projected on, so the other atoms' shares take in part of that weight.", "These states are calculated without spin–orbit coupling, which would split Bi 6p, Cs 5p and Sb 5p.", "The remaining notes are on the crystal's structure and ground state.", "Without spin–orbit coupling, the gap in r²SCAN+rVV10 of a compound of Pb, Bi or Po can be far wider than the real one, as it is in PbTe and Bi₂Te₃.", "With spin–orbit coupling a gap in r²SCAN+rVV10 is usually too narrow, so it needn't be nearer the real one than the gap without."], "caution": "Some of these results are doubtful; see the notes after them.", "values": {"filled_shells": {"Cs 5p": {"electrons_per_atom": 6.0, "centre_eV": -9.8, "lower_mark_eV": -10.1, "upper_mark_eV": -9.6}, "Bi 6s": {"electrons_per_atom": 1.7, "centre_eV": -9.71, "lower_mark_eV": -10.2, "upper_mark_eV": -9.2}, "Bi 6p": {"electrons_per_atom": 4.8, "centre_eV": -1.13, "lower_mark_eV": -2.1, "upper_mark_eV": -0.5}, "Sb 5s": {"electrons_per_atom": 1.7, "centre_eV": -8.13, "lower_mark_eV": -8.4, "upper_mark_eV": -7.7}, "Sb 5p": {"electrons_per_atom": 4.9, "centre_eV": -1.27, "lower_mark_eV": -2.2, "upper_mark_eV": -0.6}}, "shares_within_0.3_eV_of_the_valence_band_top_percent": {"Bi 6p": 59, "Sb 5p": 35, "the rest": 6}, "shares_within_0.3_eV_of_the_conduction_band_bottom_percent": {"Bi 6s": 8, "Sb 5s": 8, "Bi 6p": 4, "Sb 5p": 4, "the rest": 76}, "shares_of_the_highest_filled_state_percent": {"Bi 6p": 61, "Sb 5p": 36, "the rest": 3}, "shares_of_the_lowest_empty_state_percent": {"Bi 6s": 10, "Sb 5s": 10, "Sb 5p": 1, "Bi 6p": 1, "the rest": 77}}, "structure": {"cell": {"a": 4.842, "b": 7.527, "c": 7.05}, "sites": [["Cs", "1a", 0, 0, 0], ["Cs", "1d", 0.5, 0.5, 0.2033], ["Li", "2g", 0, 0.1843, 0.5167], ["Li", "2h", 0.5, 0.3096, 0.6789], ["Bi", "1b", 0, 0.5, 0.7445], ["Sb", "1c", 0.5, 0, 0.4604]], "relaxed_in": "r²SCAN+rVV10", "starting_structure": "a calculated one from the Open Quantum Materials Database"}, "ground_state": {"method": "r²SCAN+rVV10", "program": "our DFT code", "energy_above_hull_meV_per_atom": 0, "magnetic_order": "none"}, "notes_on_the_results": {"notes": ["The highest energy at which Cs 5p holds most of the states is −9.24 eV, and the next band begins 0.95 eV above that.", "The rest of the states lies in shells that aren't named, such as most elements' outer s, or in no orbital, as between the atoms. At the conduction-band bottom it is so large that the named shells are a poor description. Most metals' empty p shells aren't projected on, so their neighbours' counts and shares take in part of that weight."]}, "run_times": {"this_property": ["Our DFT code, r²SCAN+rVV10 single point with density of states (8 atoms, 96 k-points, 768-point k-mesh for the density of states): 21 s on 16 vCPUs (AMD EPYC)."]}}